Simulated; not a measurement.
{"material": "amorphous SiO₂/largely crystalline HfO₂ with an oxide layer of 50% Dy and 50% La", "family": "dipole layers between amorphous silica and largely crystalline hafnia", "design": {"dopant": "La", "codopant": "Dy", "share": 50}, "added_cations_1e14_per_cm2": {"Dy": 3.63, "La": 3.63}, "method": "Learned potentials made this structure. NEP89 quenched the two films, and PET-MAD relaxed them, and then, with every mass set to 25 u, melted the middle of the stack at 5000 K, held it at 3200 K for 4.5 ps, cooled it to 1400 K in 9 ps and then to 100 K, and relaxed it. r²SCAN in our DFT code at 500 eV (PAW, Γ point, dipole correction) then relaxed it for up to 12 steps, towards 0.12 eV/Å. Atoms tagged 0 stayed where the potentials put them, and those tagged 2 moved as one body. The undoped stacks' and crystalline oxides' values were calculated beforehand in our DFT code, with the same PAW files. A threshold shift is the vacuum step of a blank, which is the same stack with a layer of HfO₂, less this stack's. The learned potential is poor for open 4f shells, so it melted Y in place of Dy, and only the DFT relaxation tells the two apart. There Dy is trivalent, with its 4f electrons held in the core, so their levels are left out of the gap.", "check_against_measurements": "This method missed its check: for six elements, differences between mean shifts were 0.32 V off, where 0.25 was allowed and predicting no change gives 0.44. That supports a large change's direction, and not its size. The other quantities are unchecked. Measured with Dy alone, in other stacks: about −0.25 V from a 1 nm cap, of which an unknown share reached the interface (Van Elshocht et al., Journal of Vacuum Science and Technology B 27, 209, 2009).", "limits": "There is no silicon channel, gate metal or fixed charge, and the layer was put at the interface by hand. The potentials have no explicit long-range electrostatics. PET-MAD's energies favour large dipoles more than r²SCAN's do, so it probably exaggerates differences between layers. The slab's free faces can set its gap. The melt's height is fixed by an assumed volume for each oxide, which the added thickness mostly repeats.", "note": "This is one small glass. Its step scatters from glass to glass by 0.6 to 1.2 V, depending on the layer, so only the mean of many is a prediction. A state's shares are as our DFT code divides it among the atoms, and another division would give other shares.", "caution": "Some of these results are doubtful; see the notes after them.", "zero_of_the_shifts": "The blank only adds HfO₂ to HfO₂, which should shift nothing, yet its vacuum step lies 0.26 ± 0.05 V from that of the stack with no layer, for an unknown cause. So the zero of these shifts is unsure by about that much, and those from the blank were mostly more negative than the measured ones.", "threshold_shift_of_all_cells_V": {"mean": -0.479, "standard_error": 0.073, "cells": 128, "mean_from_the_stack_with_no_layer": -0.215}, "r2SCAN": {"vacuum_step_hafnia_less_silica_eV": -0.899, "slab_gap_eV": 4.297, "highest_filled_state_shares": {"Si": 0.01, "O": 0.95, "Hf": 0.02, "La": 0.0, "Dy": 0.01}, "lowest_empty_state_shares": {"Si": 0.0, "O": 0.39, "Hf": 0.61, "La": 0.0, "Dy": 0.0}, "threshold_shift_V": -1.076, "largest_force_left_eV_per_angstrom": 0.075, "dopants": {"Dy": {"effective_coordination_number": 5.67, "oxygen_bond_angstrom": 2.276, "share_of_its_oxygens_on_Si": 0.37, "share_of_its_oxygens_on_Hf": 0.74}, "La": {"effective_coordination_number": 4.53, "oxygen_bond_angstrom": 2.366, "share_of_its_oxygens_on_Si": 0.5, "share_of_its_oxygens_on_Hf": 0.5}}, "Si_O_Si_bridges": 42, "oxygens_on_one_Si": 12, "O_O_bonds": 0}, "structure_from_the_learned_potentials": {"cell_angstrom": [10.5, 10.5, 29.0], "elements": "Si Si O O O Si O Si Si O O Si O O Si O O O O O O Si O O Si Si Si Si O O O Si O O O O Si O Si O O O O O Si O O O Si O O Si O Si O O Si O O O Si O Si O O O O O Si O Si O O O O Hf O Hf O Hf O O Hf O Hf Hf O O Hf O O O Hf O Hf O Hf O O O Hf O Hf O Hf Hf O Hf O O O O O O O O O O O O Hf O O O O Hf Hf O O Hf O O O Hf Hf Hf O Hf O O Hf O O O O O La O La Dy Dy O O O Dy O O Dy O La O O O La", "tags": "01101100010001111011011010111101100111011111110010010011101000001100010021211111222212222112121221111122111221211121212122121212122221222111221111111111111111111111", "positions_angstrom": [[5.265, 9.789, 6.106], [7.559, 5.755, 9.169], [2.587, 8.147, 16.785], [4.364, 3.748, 6.51], [8.571, 5.161, 10.279], [0.798, 6.861, 12.168], [2.082, 4.79, 7.161], [4.171, 7.804, 8.119], [0.012, 1.104, 6.832], [4.499, 0.638, 12.038], [4.382, 6.175, 7.838], [0.307, 8.926, 5.841], [2.952, 1.602, 7.315], [2.907, 1.153, 15.341], [7.703, 5.356, 14.015], [2.048, 9.364, 14.228], [7.937, 1.814, 12.303], [5.263, 8.869, 7.483], [9.93, 2.966, 10.876], [0.456, 6.549, 13.71], [6.665, 4.502, 8.631], [6.721, 7.39, 11.642], [1.794, 2.94, 9.016], [0.81, 10.486, 5.944], [4.158, 0.801, 16.35], [8.231, 9.89, 6.078], [3.834, 7.003, 11.164], [9.2, 9.099, 10.993], [4.066, 5.395, 11.239], [2.37, 7.289, 11.839], [0.596, 0.721, 8.33], [8.735, 1.793, 10.932], [0.328, 0.938, 14.752], [3.448, 6.298, 5.47], [4.139, 8.991, 5.179], [10.322, 8.281, 11.918], [3.109, 1.266, 11.521], [7.724, 2.169, 9.672], [2.056, 1.378, 8.648], [5.128, 7.65, 12.031], [9.339, 8.29, 9.626], [4.974, 10.063, 15.718], [6.7, 6.798, 10.123], [9.327, 0.21, 10.826], [10.044, 4.503, 10.265], [3.187, 2.883, 11.252], [1.498, 8.148, 5.05], [10.365, 4.466, 8.637], [1.807, 0.432, 14.264], [6.758, 9.815, 5.419], [2.825, 8.132, 7.26], [6.391, 3.088, 9.427], [8.307, 6.558, 7.93], [2.994, 7.885, 5.653], [3.929, 7.79, 9.73], [2.644, 0.692, 10.017], [4.402, 3.85, 11.69], [8.932, 0.849, 6.469], [8.723, 4.255, 13.549], [9.318, 9.075, 5.152], [3.603, 5.219, 6.73], [0.397, 2.699, 6.722], [4.455, 2.186, 7.117], [5.073, 0.924, 6.28], [5.758, 3.418, 10.879], [0.451, 5.566, 11.161], [5.297, 2.321, 8.516], [10.45, 8.149, 7.259], [1.056, 3.74, 7.831], [7.713, 8.731, 11.677], [9.045, 8.014, 8.089], [8.076, 9.159, 7.511], [2.081, 5.758, 23.89], [3.181, 6.097, 14.97], [9.076, 5.758, 23.887], [9.171, 8.581, 18.553], [0.416, 7.328, 18.213], [3.652, 6.009, 19.779], [1.963, 7.19, 20.199], [7.35, 0.716, 19.806], [9.07, 2.949, 23.946], [2.075, 0.507, 23.896], [0.328, 1.8, 23.524], [0.331, 0.546, 21.941], [9.162, 3.276, 18.37], [9.083, 9.637, 22.427], [9.081, 0.509, 23.898], [0.327, 3.272, 22.138], [3.828, 7.048, 23.523], [5.714, 2.056, 19.948], [4.117, 7.775, 19.027], [5.578, 8.198, 23.95], [7.488, 5.852, 19.833], [5.574, 0.507, 23.883], [2.072, 8.572, 18.68], [7.336, 0.541, 21.94], [2.079, 4.385, 22.419], [9.054, 4.572, 20.254], [1.992, 4.588, 20.284], [2.039, 1.977, 20.008], [5.768, 3.218, 18.197], [5.581, 10.013, 20.164], [9.074, 4.383, 22.421], [7.314, 5.794, 21.94], [0.34, 5.985, 19.825], [3.865, 1.055, 19.859], [0.372, 2.102, 18.146], [5.571, 4.388, 22.423], [2.081, 2.95, 23.947], [9.112, 7.118, 20.027], [2.078, 8.2, 23.949], [2.747, 5.446, 18.095], [0.356, 9.856, 18.418], [5.551, 5.004, 20.053], [7.333, 8.518, 22.138], [9.104, 1.892, 19.941], [5.574, 5.756, 23.901], [9.056, 9.844, 20.288], [3.816, 0.539, 21.935], [0.158, 4.722, 18.214], [5.579, 9.629, 22.42], [5.571, 2.948, 23.947], [5.614, 7.552, 16.153], [3.83, 8.514, 22.13], [7.574, 9.945, 18.187], [3.823, 1.798, 23.516], [1.924, 3.485, 18.397], [3.826, 3.262, 22.122], [3.814, 2.808, 18.532], [7.328, 7.047, 23.525], [0.331, 8.518, 22.128], [0.333, 5.795, 21.936], [7.321, 3.268, 22.128], [0.379, 0.81, 19.822], [0.331, 7.052, 23.518], [2.08, 9.636, 22.421], [3.833, 5.791, 21.939], [6.715, 6.031, 16.595], [3.863, 0.217, 17.905], [5.189, 4.824, 17.105], [7.324, 1.802, 23.519], [9.084, 8.198, 23.95], [6.354, 4.917, 14.804], [7.515, 4.634, 18.152], [8.333, 6.295, 15.26], [2.006, 1.118, 12.758], [9.16, 8.341, 14.327], [7.427, 2.015, 18.042], [6.17, 1.237, 13.457], [4.084, 4.182, 15.272], [1.535, 6.159, 16.42], [7.851, 10.334, 14.496], [5.103, 2.158, 16.357], [1.88, 3.872, 16.16], [3.756, 8.166, 14.946], [7.383, 6.49, 12.828], [2.248, 9.974, 20.214], [5.572, 8.936, 17.894], [9.211, 3.024, 16.282], [0.036, 3.32, 14.532], [9.282, 8.746, 16.488], [4.674, 3.515, 13.245], [7.2, 7.243, 18.329], [8.839, 0.633, 16.316]]}, "structure_after_r2SCAN": {"cell_angstrom": [10.5, 10.5, 29.0], "elements": "Si Si O O O Si O Si Si O O Si O O Si O O O O O O Si O O Si Si Si Si O O O Si O O O O Si O Si O O O O O Si O O O Si O O Si O Si O O Si O O O Si O Si O O O O O Si O Si O O O O Hf O Hf O Hf O O Hf O Hf Hf O O Hf O O O Hf O Hf O Hf O O O Hf O Hf O Hf Hf O Hf O O O O O O O O O O O O Hf O O O O Hf Hf O O Hf O O O Hf Hf Hf O Hf O O Hf O O O O O La O La Dy Dy O O O Dy O O Dy O La O O O La", "tags": "01101100010001111011011010111101100111011111110010010011101000001100010021211111222212222112121221111122111221211121212122121212122221222111221111111111111111111111", "positions_angstrom": [[5.265, 9.789, 6.106], [7.531, 5.773, 9.143], [2.688, 8.524, 16.262], [4.364, 3.748, 6.51], [8.554, 5.23, 10.258], [0.768, 6.946, 12.115], [2.082, 4.79, 7.161], [4.171, 7.804, 8.119], [0.012, 1.104, 6.832], [4.536, 0.786, 11.99], [4.382, 6.175, 7.838], [0.307, 8.926, 5.841], [2.952, 1.602, 7.315], [2.826, 1.469, 15.052], [7.747, 5.477, 13.739], [2.171, 9.684, 13.758], [8.014, 1.887, 12.253], [5.263, 8.869, 7.483], [9.959, 3.025, 10.841], [0.526, 6.567, 13.653], [6.665, 4.502, 8.631], [6.657, 7.539, 11.472], [1.764, 2.927, 9.011], [0.81, 10.486, 5.944], [4.135, 1.151, 15.958], [8.231, 9.89, 6.078], [3.79, 7.108, 11.102], [9.203, 9.172, 10.907], [4.09, 5.523, 11.069], [2.321, 7.384, 11.737], [0.596, 0.721, 8.33], [8.776, 1.842, 10.884], [0.334, 1.181, 14.361], [3.448, 6.298, 5.47], [4.139, 8.991, 5.179], [10.253, 8.332, 11.902], [3.21, 1.419, 11.357], [7.762, 2.179, 9.612], [2.056, 1.378, 8.648], [5.08, 7.801, 11.94], [9.392, 8.291, 9.604], [4.965, 10.442, 15.282], [6.631, 6.868, 9.995], [9.384, 0.268, 10.746], [10.021, 4.564, 10.247], [3.366, 2.982, 10.896], [1.498, 8.148, 5.05], [10.365, 4.466, 8.637], [1.827, 0.716, 13.924], [6.758, 9.815, 5.419], [2.825, 8.132, 7.26], [6.423, 3.085, 9.401], [8.307, 6.558, 7.93], [2.994, 7.885, 5.653], [3.891, 7.899, 9.691], [2.719, 0.683, 9.95], [4.448, 3.987, 11.506], [8.932, 0.849, 6.469], [8.76, 4.474, 13.101], [9.318, 9.075, 5.152], [3.603, 5.219, 6.73], [0.397, 2.699, 6.722], [4.455, 2.186, 7.117], [5.073, 0.924, 6.28], [5.883, 3.522, 10.868], [0.443, 5.626, 11.129], [5.297, 2.321, 8.516], [10.45, 8.149, 7.259], [1.056, 3.74, 7.831], [7.649, 8.876, 11.472], [9.045, 8.014, 8.089], [8.076, 9.159, 7.511], [2.157, 6.154, 23.355], [3.292, 6.473, 14.522], [9.153, 6.154, 23.351], [9.252, 8.934, 18.105], [0.525, 7.729, 17.727], [3.742, 6.361, 19.201], [2.094, 7.569, 19.667], [7.406, 1.091, 19.288], [9.146, 3.345, 23.411], [2.152, 0.904, 23.361], [0.404, 2.196, 22.989], [0.408, 0.942, 21.405], [9.221, 3.662, 17.847], [9.16, 10.033, 21.891], [9.158, 0.905, 23.362], [0.403, 3.668, 21.602], [3.905, 7.444, 22.987], [5.757, 2.426, 19.469], [4.229, 8.12, 18.464], [5.654, 8.594, 23.414], [7.575, 6.217, 19.342], [5.65, 0.903, 23.347], [2.18, 8.956, 18.145], [7.413, 0.937, 21.404], [2.156, 4.781, 21.883], [9.138, 4.947, 19.737], [2.069, 4.973, 19.751], [2.081, 2.375, 19.507], [5.83, 3.595, 17.778], [5.665, 10.382, 19.637], [9.15, 4.779, 21.885], [7.391, 6.19, 21.405], [0.457, 6.368, 19.298], [3.891, 1.455, 19.37], [0.434, 2.47, 17.626], [5.648, 4.784, 21.887], [2.157, 3.346, 23.412], [9.2, 7.472, 19.522], [2.155, 8.596, 23.413], [2.753, 5.834, 17.554], [0.403, 10.256, 17.869], [5.636, 5.315, 19.567], [7.409, 8.914, 21.602], [9.17, 2.267, 19.406], [5.65, 6.152, 23.365], [9.148, 10.233, 19.78], [3.893, 0.935, 21.4], [0.198, 5.109, 17.693], [5.656, 10.025, 21.884], [5.648, 3.344, 23.412], [5.857, 7.974, 15.538], [3.906, 8.91, 21.594], [7.664, 10.296, 17.709], [3.9, 2.194, 22.981], [1.958, 3.871, 17.866], [3.902, 3.658, 21.586], [3.851, 3.191, 18.025], [7.404, 7.443, 22.989], [0.408, 8.914, 21.592], [0.409, 6.191, 21.4], [7.398, 3.664, 21.592], [0.444, 1.19, 19.3], [0.408, 7.448, 22.983], [2.157, 10.032, 21.885], [3.909, 6.187, 21.403], [6.733, 6.364, 16.2], [3.867, 0.535, 17.479], [5.185, 5.263, 16.784], [7.4, 2.198, 22.983], [9.16, 8.594, 23.414], [6.411, 5.015, 14.522], [7.574, 4.994, 17.673], [8.393, 6.406, 14.963], [2.023, 1.512, 12.49], [8.741, 8.592, 14.06], [7.47, 2.389, 17.552], [6.151, 1.577, 13.437], [4.05, 4.55, 15.002], [1.521, 6.6, 15.844], [7.744, 10.599, 14.379], [5.11, 2.483, 15.928], [1.903, 4.247, 15.68], [3.893, 8.524, 14.423], [7.34, 6.672, 12.64], [2.299, 10.365, 19.692], [5.669, 9.323, 17.366], [9.285, 3.363, 15.788], [0.154, 3.633, 14.032], [9.353, 8.988, 16.071], [4.54, 3.7, 13.07], [7.207, 7.608, 17.875], [9.099, 0.964, 15.975]]}, "notes_on_the_results": {"known_limit": "Where our DFT code holds a lanthanide's 4f shell in the core, it uses pslibrary's PAW files with an added f projector. That projector was set by agreement with VASP, so a repeat in VASP isn't wholly independent. "}, "run_times": ["melt and quench of 2 cells with the learned potential PET-MAD, 64 runs (164 atoms): 2,774 to 5,912 s each on 4 vCPUs (AMD EPYC, Intel Xeon).", "r²SCAN relaxation in our DFT code, 128 runs (164 atoms): 111 to 2,070 s each on 16 vCPUs (AMD EPYC, Intel Xeon).", "HSE06 single point in our DFT code, 4 runs (164 atoms): 469 to 1,177 s each on 16 vCPUs (AMD EPYC, Intel Xeon)."]}